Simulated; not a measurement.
{"material": "ZrNI on ZrNCl", "family": "stacked monolayers of unlike semiconductors", "design": {"first": "ZrNCl", "second": "ZrNI"}, "what": "The band offsets of one monolayer on another. The barrier for an electron is the second sheet's conduction edge less the first's, and for a hole the first's valence edge less the second's. Where a sheet's two faces are of different elements, the one named last faces the other sheet. A polar sheet's free structure may be given either way up. No sheet's stability was tested. Structures are Cartesian, in Å.", "method": "Each free sheet is relaxed in r²SCAN+rVV10 within its structure type, after a rough relaxation in PBEsol. Its band edges against the vacuum are HSE06's, with r²SCAN's shift by spin–orbit coupling. A slightly strained common cell, relaxed in r²SCAN+rVV10, adds the dipole that joining makes. It stands for a twisted or incommensurate stack, on which the spacing and binding depend. The sheets' mixing of states and screening of each other are left out, as are excitons, and an alloy is one ordered cell. All is in VASP, without spin polarisation.", "check_against_measurements": {"summary": "No barrier for electrons was scored against a measurement in this family. Five between dichalcogenides of Mo, W or Pt were missed by 0.07 eV on average (Baranowski 2017, Li 2021, Catanzaro 2023, Zhao 2024, Zhang 2025). The one that was found for another sheet, from MoS₂ into BN, is converted from two measurements for holes that disagree (Xing 2020, Huberich 2026), and the calculation is 1.3 eV under their mean. The barrier for holes failed its check, mostly through doubtful measurements that it missed by up to 2.8 eV, as from WSe₂ into SnS₂ (Zribi 2019). It was 0.4 to 0.5 eV too small into BN from three dichalcogenides (Ulstrup 2019, Sushko 2020, Magorrian 2022), and 0.4 too large from MoSe₂ into PbI₂ (Xiao 2020). From WS₂ into GaS it is 0.97 eV, against 0.58 for stoichiometric GaS and 0.92 for a sulphur-poor film (Lu 2021). The least change below is a guess from those misses. No binding energy was checked.", "properties": {"barrier for electrons": {"bar": "unchecked", "least_change_taken_as_resolved": "0.6 eV"}}, "failed": {"barrier for holes": "an error in a change of 1.12 eV, against a bar of 0.35 and 1.07 for predicting no change, mostly through three doubtful measurements among nine"}}, "caution": "Some of these results are doubtful; see the notes after them.", "first": {"name": "ZrNCl", "formula": "ZrNCl", "structure_type": "like β-ZrNCl", "edges_against_the_facing_vacuum_eV": {"r2SCAN": {"valence": -6.923, "conduction": -4.716}, "HSE06": {"valence": -7.365, "conduction": -4.481}, "HSE06_with_spin_orbit_shift": {"valence": -7.365, "conduction": -4.483}}, "edges_in_this_cell's_zone": ["Γ", "K"], "gap_eV": 2.881, "least_direct_gap_eV": 3.187, "vacuum_rise_from_far_to_facing_side_eV": -0.0, "before_relaxing": {"symbols": ["Cl", "Zr", "N", "N", "Zr", "Cl"], "cell": [[3.62, 0.0, 0.0], [-1.81, 3.135012, 0.0], [0.0, 0.0, 20.143708]], "positions": [[1.81, 1.045004, 7.0], [0.0, 0.0, 8.771854], [-0.0, 2.090008, 9.221854], [0.0, 0.0, 10.921854], [-0.0, 2.090008, 11.371854], [1.81, 1.045004, 13.143708]]}, "relaxed": {"symbols": ["Cl", "Zr", "N", "N", "Zr", "Cl"], "cell": [[3.605669, 0.0, 0.0], [-1.802835, 3.122601, 0.0], [0.0, 0.0, 20.232315]], "positions": [[1.802835, 1.040867, 7.0], [0.0, -0.0, 8.803427], [0.0, 2.081734, 9.259078], [0.0, -0.0, 10.973237], [0.0, 2.081734, 11.428889], [1.802835, 1.040867, 13.232315]]}}, "second": {"name": "ZrNI", "formula": "ZrNI", "structure_type": "like β-ZrNCl", "edges_against_the_facing_vacuum_eV": {"r2SCAN": {"valence": -5.432, "conduction": -4.397}, "HSE06": {"valence": -5.728, "conduction": -4.191}, "HSE06_with_spin_orbit_shift": {"valence": -5.343, "conduction": -4.175}}, "edges_in_this_cell's_zone": ["Γ", "K"], "gap_eV": 1.168, "least_direct_gap_eV": 2.398, "vacuum_rise_from_far_to_facing_side_eV": -0.0, "before_relaxing": {"symbols": ["I", "Zr", "N", "N", "Zr", "I"], "cell": [[3.62, 0.0, 0.0], [-1.81, 3.135012, 0.0], [0.0, 0.0, 21.206068]], "positions": [[1.81, 1.045004, 7.0], [0.0, 0.0, 9.303034], [-0.0, 2.090008, 9.753034], [0.0, 0.0, 11.453034], [-0.0, 2.090008, 11.903034], [1.81, 1.045004, 14.206068]]}, "relaxed": {"symbols": ["I", "Zr", "N", "N", "Zr", "I"], "cell": [[3.727446, 0.0, 0.0], [-1.863723, 3.228063, 0.0], [0.0, 0.0, 20.955264]], "positions": [[1.863723, 1.076021, 7.0], [0.0, -0.0, 9.203664], [0.0, 2.152042, 9.609057], [0.0, -0.0, 11.346207], [0.0, 2.152042, 11.7516], [1.863723, 1.076021, 13.955264]]}}, "alignment": "type II, with electrons in ZrNCl and holes in ZrNI, 0.82 eV apart", "barriers_from_first_into_second_eV": {"electron": 0.346, "hole": -2.06}, "stack": {"principal_strains": [[0.017, 0.017], [-0.0162, -0.0162]], "spacing_A": 3.557, "rigid_binding_meV_per_A2": 13.6, "rise_of_second_sheet_by_the_dipole_eV": 0.038, "before_relaxing": {"symbols": ["Cl", "Zr", "N", "N", "Zr", "Cl", "Cl", "Zr", "N", "N", "Zr", "Cl", "Cl", "Zr", "N", "N", "Zr", "Cl", "Cl", "Zr", "N", "N", "Zr", "Cl", "Cl", "Zr", "N", "N", "Zr", "Cl", "Cl", "Zr", "N", "N", "Zr", "Cl", "Cl", "Zr", "N", "N", "Zr", "Cl", "I", "Zr", "N", "N", "Zr", "I", "I", "Zr", "N", "N", "Zr", "I", "I", "Zr", "N", "N", "Zr", "I", "I", "Zr", "N", "N", "Zr", "I", "I", "Zr", "N", "N", "Zr", "I", "I", "Zr", "N", "N", "Zr", "I", "I", "Zr", "N", "N", "Zr", "I"], "cell": [[9.702137, 0.0, 0.0], [4.851068, 8.402297, 0.0], [0.0, 0.0, 30.661579]], "positions": [[7.623107, 5.201421, 7.0], [8.316117, 7.201969, 8.803427], [9.702137, 5.601531, 9.259078], [8.316117, 7.201969, 10.973237], [9.702137, 5.601531, 11.428889], [7.623107, 5.201421, 13.232315], [11.088156, 4.001093, 7.0], [11.781167, 6.001641, 8.803427], [3.465049, 4.401203, 9.259078], [11.781167, 6.001641, 10.973237], [3.465049, 4.401203, 11.428889], [11.088156, 4.001093, 13.232315], [4.851068, 2.800765, 7.0], [5.544078, 4.801312, 8.803427], [6.930098, 3.200875, 9.259078], [5.544078, 4.801312, 10.973237], [6.930098, 3.200875, 11.428889], [4.851068, 2.800765, 13.232315], [8.316117, 1.600437, 7.0], [9.009127, 3.600984, 8.803427], [10.395147, 2.000547, 9.259078], [9.009127, 3.600984, 10.973237], [10.395147, 2.000547, 11.428889], [8.316117, 1.600437, 13.232315], [2.079029, 0.400109, 7.0], [2.772039, 2.400656, 8.803427], [4.158059, 0.800219, 9.259078], [2.772039, 2.400656, 10.973237], [4.158059, 0.800219, 11.428889], [2.079029, 0.400109, 13.232315], [10.395146, 7.602078, 7.0], [6.237088, 1.200328, 8.803427], [12.474176, 8.002187, 9.259078], [6.237088, 1.200328, 10.973237], [12.474176, 8.002187, 11.428889], [10.395146, 7.602078, 13.232315], [4.158058, 6.401749, 7.0], [0.0, 0.0, 8.803427], [6.237088, 6.801859, 9.259078], [0.0, 0.0, 10.973237], [6.237088, 6.801859, 11.428889], [4.158058, 6.401749, 13.232315], [10.012137, 5.771531, 23.661579], [11.398157, 7.371969, 21.457915], [12.091167, 5.371422, 21.052522], [11.398157, 7.371969, 19.315372], [12.091167, 5.371422, 18.909979], [10.012137, 5.771531, 16.706315], [6.547088, 4.571203, 23.661579], [7.933108, 6.171641, 21.457915], [8.626118, 4.171094, 21.052522], [7.933108, 6.171641, 19.315372], [8.626118, 4.171094, 18.909979], [6.547088, 4.571203, 16.706315], [9.319127, 2.170547, 23.661579], [10.705147, 3.770984, 21.457915], [1.69602, 1.770437, 21.052522], [10.705147, 3.770984, 19.315372], [1.69602, 1.770437, 18.909979], [9.319127, 2.170547, 16.706315], [3.082039, 3.370875, 23.661579], [4.468059, 4.971312, 21.457915], [5.161069, 2.970766, 21.052522], [4.468059, 4.971312, 19.315372], [5.161069, 2.970766, 18.909979], [3.082039, 3.370875, 16.706315], [5.854078, 0.970219, 23.661579], [7.240098, 2.570656, 21.457915], [7.933108, 0.570109, 21.052522], [7.240098, 2.570656, 19.315372], [7.933108, 0.570109, 18.909979], [5.854078, 0.970219, 16.706315], [7.240098, 8.172187, 23.661579], [3.775049, 1.370328, 21.457915], [9.319127, 7.772078, 21.052522], [3.775049, 1.370328, 19.315372], [9.319127, 7.772078, 18.909979], [7.240098, 8.172187, 16.706315], [13.477186, 6.971859, 23.661579], [0.31, 0.17, 21.457915], [5.854078, 6.57175, 21.052522], [0.31, 0.17, 19.315372], [5.854078, 6.57175, 18.909979], [13.477186, 6.971859, 16.706315]]}, "relaxed": {"symbols": ["Cl", "Zr", "N", "N", "Zr", "Cl", "Cl", "Zr", "N", "N", "Zr", "Cl", "Cl", "Zr", "N", "N", "Zr", "Cl", "Cl", "Zr", "N", "N", "Zr", "Cl", "Cl", "Zr", "N", "N", "Zr", "Cl", "Cl", "Zr", "N", "N", "Zr", "Cl", "Cl", "Zr", "N", "N", "Zr", "Cl", "I", "Zr", "N", "N", "Zr", "I", "I", "Zr", "N", "N", "Zr", "I", "I", "Zr", "N", "N", "Zr", "I", "I", "Zr", "N", "N", "Zr", "I", "I", "Zr", "N", "N", "Zr", "I", "I", "Zr", "N", "N", "Zr", "I", "I", "Zr", "N", "N", "Zr", "I"], "cell": [[9.702137, 0.0, 0.0], [4.851068, 8.402297, 0.0], [0.0, 0.0, 30.726002]], "positions": [[7.623261, 5.201231, 7.00045], [8.317088, 7.202301, 8.780594], [9.701758, 5.601404, 9.219332], [8.317332, 7.203232, 10.919518], [9.70136, 5.601219, 11.358576], [7.629201, 5.206195, 13.134692], [11.087802, 4.001644, 7.000297], [11.780844, 6.000768, 8.780852], [3.465306, 4.401881, 9.218296], [11.78057, 6.000385, 10.920089], [3.465506, 4.400062, 11.357433], [11.086361, 4.000204, 13.14218], [4.85089, 2.80067, 7.000423], [5.544171, 4.800519, 8.780137], [6.930414, 3.200215, 9.218338], [5.545545, 4.79963, 10.918408], [6.928842, 3.200426, 11.357529], [4.853522, 2.801364, 13.145675], [8.313911, 1.600709, 7.0], [9.008458, 3.601496, 8.780662], [10.395005, 2.000683, 9.218703], [9.008009, 3.60073, 10.920051], [10.394081, 2.000934, 11.355832], [8.31013, 1.595382, 13.133838], [2.080149, 0.401695, 7.000006], [2.77236, 2.401135, 8.780238], [4.157371, 0.800347, 9.218343], [2.772494, 2.402233, 10.918855], [4.159028, 0.801278, 11.357276], [2.073478, 0.407623, 13.12437], [10.394711, 7.601542, 7.000212], [6.236463, 1.200489, 8.780037], [12.47381, 8.001955, 9.21875], [6.23575, 1.199886, 10.918627], [12.473732, 8.001201, 11.355619], [10.394865, 7.602102, 13.141127], [4.158834, 6.399824, 7.000024], [-0.000236, 0.000147, 8.782281], [6.23733, 6.802006, 9.218877], [-0.000956, 0.000141, 10.917359], [6.237843, 6.802223, 11.354172], [4.16333, 6.395211, 13.123978], [10.012096, 5.771608, 23.725901], [11.398251, 7.372708, 21.503742], [12.091467, 5.371996, 21.08561], [11.396248, 7.371718, 19.331843], [12.091176, 5.371654, 18.91251], [10.010514, 5.770364, 16.682835], [6.547198, 4.5711, 23.725545], [7.934053, 6.170912, 21.504733], [8.626766, 4.170139, 21.085471], [7.934585, 6.169695, 19.332462], [8.626898, 4.171177, 18.91202], [6.540938, 4.568078, 16.691139], [9.319053, 2.170578, 23.725912], [10.706587, 3.771142, 21.505496], [1.696776, 1.770856, 21.085572], [10.706092, 3.772516, 19.332314], [1.695755, 1.771464, 18.913924], [9.325726, 2.173308, 16.69308], [3.08174, 3.370867, 23.725801], [4.467123, 4.971187, 21.505022], [5.161057, 2.970853, 21.085571], [4.466832, 4.970542, 19.332672], [5.160396, 2.97172, 18.912185], [3.082718, 3.37061, 16.6842], [5.854219, 0.970073, 23.725608], [7.239626, 2.571353, 21.503894], [7.933316, 0.569737, 21.085769], [7.239944, 2.57079, 19.330932], [7.932868, 0.570528, 18.913708], [5.855211, 0.972275, 16.682712], [7.240438, 8.172144, 23.725846], [3.776168, 1.369594, 21.503631], [9.319061, 7.771836, 21.085413], [3.77601, 1.370618, 19.33081], [9.319229, 7.771741, 18.911443], [7.243045, 8.165113, 16.704041], [13.477393, 6.971879, 23.726002], [0.310621, 0.170568, 21.506346], [5.854197, 6.571311, 21.08593], [0.310219, 0.171013, 19.333444], [5.853543, 6.571681, 18.915738], [13.473342, 6.978493, 16.704471]]}}, "notes_on_the_results": {"warnings": ["One barrier is too near zero for this method to settle the type of alignment."]}, "run_times": ["r²SCAN+rVV10 relaxation of a free sheet in VASP, on 9×9 k-points, 2 runs (6 atoms): 434 to 599 s each on 16 vCPUs (AMD EPYC).", "r²SCAN and HSE06 bands of a free sheet in VASP, on 18×18 k-points (6 atoms): 616 s on 16 vCPUs (AMD EPYC).", "r²SCAN bands of a free sheet with spin–orbit coupling in VASP, on 36×36 k-points (6 atoms): 454 s on 16 vCPUs (AMD EPYC).", "r²SCAN and HSE06 bands of a free sheet in VASP, on 12×12 k-points (6 atoms): 520 s on 16 vCPUs (AMD EPYC).", "r²SCAN bands of a free sheet with spin–orbit coupling in VASP, on 24×24 k-points (6 atoms): 272 s on 16 vCPUs (Intel Xeon).", "r²SCAN+rVV10 search for the stack's spacing in VASP, on 3×3 k-points (84 atoms): 6,239 s on 16 vCPUs (AMD EPYC).", "r²SCAN+rVV10 relaxation of the stack in VASP, on 3×3 k-points (84 atoms): 3,853 s on 16 vCPUs (AMD EPYC).", "r²SCAN+rVV10 energy and dipole of the stack in VASP, on 3×3 k-points (84 atoms): 2,137 s on 16 vCPUs (AMD EPYC).", "r²SCAN+rVV10 energy and dipole of the stack's lower sheet in VASP, on 3×3 k-points (42 atoms): 736 s on 16 vCPUs (Intel Xeon).", "r²SCAN+rVV10 energy and dipole of the stack's upper sheet in VASP, on 3×3 k-points (42 atoms): 970 s on 16 vCPUs (AMD EPYC)."]}